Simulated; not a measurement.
{"formula": "LiSr2ReO6", "space_group": "I4/m", "property": "quasiparticle band gap", "method": {"name": "G₀W₀ from r²SCAN with the DFT code's correction for the incomplete basis, without phonons or spin–orbit coupling, but for the values that name the coupling", "program": "The DFT code, with the basis correction from", "known_error": "In our tests on 13 compounds of Ru, Pd, Os, Ir or Pt, G₀W₀ from r²SCAN with the basis correction and the self-energy's diagonal alone missed 8 measured band gaps by 0.1 eV on average (by 13% in the median) and by 0.3 at worst, and was too wide in 5 and too narrow in 3. It lay from 0.12 eV below to 0.54 eV above the 5 measured optical gaps, which excitons can lower, and differed from them by 10% in the median. Spin–orbit coupling was included in those tests. No compound of Re was in those tests. No compound in those tests contains O, or has a measured gap over 2 eV, so the error may be larger here. In our tests on 47 oxides of early transition metals, with an extrapolated basis, G₀W₀ from r²SCAN was nearly always too wide: by 0.3 eV on average against ten band gaps, and by 1.2 against 37 edges of absorption."}, "notes": ["For the gap with spin–orbit coupling, each band edge is moved as the coupling moves it in r²SCAN.", "Excitons absorb light below this gap: by some tens of meV in a covalent semiconductor, by up to several tenths of an eV in an oxide, and by 1 to 4 eV where molecular ions or separate groups, such as NO₂⁻ or VO₄³⁻, hold them.", "Coordinates of k are in the reciprocal axes of the conventional cell."], "caution": "Some of these results are doubtful; see the notes after them.", "values": {"band_gap_eV": 3.66, "gap_type": "direct, or nearly so", "valence_top_at": "zone-boundary point k = (0.5, 0.5, 0)", "conduction_bottom_at": "zone-boundary point k = (0.5, 0.5, 0)", "least_direct_gap_eV": 3.66, "numerical_error_eV": 0.25, "quasiparticle_weight_at_valence_top": 0.73, "quasiparticle_weight_at_conduction_bottom": 0.78, "gap_between_the_same_states_in_r²SCAN_eV": 2.34, "gap_between_the_same_states_with_bare_exchange_eV": 11.7, "band_gap_with_spin_orbit_eV": 3.63, "gap_type_with_spin_orbit": "indirect, but nearly direct", "valence_top_with_spin_orbit_at": "Γ", "least_direct_gap_with_spin_orbit_eV": 3.65}, "structure": {"cell": {"a": 5.527, "c": 7.969}, "sites": [["Li", "2a", 0, 0, 0], ["Sr", "4d", 0, 0.5, 0.25], ["Re", "2b", 0, 0, 0.5], ["O", "4e", 0, 0, 0.2643], ["O", "8h", 0.2245, 0.3033, 0]], "relaxed_in": "r²SCAN", "starting_structure": "a calculated one from the Materials Project"}, "ground_state": {"method": "r²SCAN", "program": "dft", "energy_above_hull_meV_per_atom": 0, "band_gap_eV": 2.34, "band_gap_with_spin_orbit_eV": 2.31, "magnetic_order": "none"}, "notes_on_the_results": {"notes": ["Other k-points, in another valley or along a flat band, lie so near an edge in energy that whether the gap is direct is too close to tell. Taken at face value, the valence band is about as high at Γ as at the zone-boundary point k = (0.5, 0.5, 0).", "In r²SCAN the valence-band top is at a point near k = (0.2, 0.2, 0), where G₀W₀'s band is too near its own top to tell which is higher.", "On 64 k-points, with the screening and the empty bands cut off at 100 eV, G₀W₀'s gap is an unconverged 3.64 eV between the final edge states. Extrapolating the mesh, from 16 and 64 points, changes that by 0.00 eV. The DFT code's own correction for the incomplete basis, taken from two further runs on that finer mesh, one without it and one with it and with the program's own choice of bands and screening cutoff, changes it by +0.02 eV. The numerical error is about ±0.25 eV, mostly from the basis. The basis's share of that error isn't measured for this crystal, but is taken as 40% of the correction, and at least 0.25 eV.", "The compact d levels of Re converge very slowly with the basis in GW, so where they form a band edge, the gap rests on the DFT code's correction for that basis, and may be off by a few tenths of an eV. Its accuracy isn't established for Re, where the error may be larger.", "As is usual, this G₀W₀ takes only the self-energy's diagonal, and linearises the quasiparticle equation. The weights Z are from the runs without the basis correction.", "The DFT code gives the quasiparticle levels and their correction for the basis, and our own scripts extrapolate them in k-points and interpolate them onto a denser mesh of k-points."]}, "run_times": {"this_property": ["G₀W₀@r²SCAN quasiparticle energies with their ground state, 2 runs (10 atoms, 313 bands, 100 eV screening cutoff): 9 s (16 k-points) and 36 s (4×4×4 k-mesh) on 4 vCPUs (Intel Xeon).", "r²SCAN single point with band energies, 2 runs (10 atoms, 4×4×4 k-mesh): 5 s (bands at 1 k-point) and 6 s (bands at 7 k-points) on 4 vCPUs (Intel Xeon).", "G₀W₀@r²SCAN quasiparticle energies without the basis correction, with their ground state (10 atoms, 4×4×4 k-mesh, 313 bands, 100 eV screening cutoff): 2.0 min on 4 vCPUs (Intel Xeon).", "G₀W₀@r²SCAN quasiparticle energies with the basis correction, with their ground state (10 atoms, 4×4×4 k-mesh, 217 bands, 100 eV screening cutoff): 1.9 min on 4 vCPUs (Intel Xeon).", "r²SCAN+SOC single point with band energies (10 atoms, 4×4×4 k-mesh, with a search for the band edges over many further k-points): 18 s on 16 vCPUs (Intel Xeon).", "Together these used 24 vCPU-minutes."]}}